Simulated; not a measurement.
{"formula": "C6H24F6N2O2Sn", "space_group": "C2/m", "property": "Mössbauer parameters", "of": {"nucleus": "119Sn"}, "method": {"name": "r²SCAN+rVV10", "program": "dft", "known_error": "In our tests its isomer shifts missed 27 measured ones by 0.12 mm/s on average, and its splittings were typically a quarter off, and too large for tin(II)."}, "notes": ["The parameters are for atoms at rest. Velocities are for the γ ray of 23.87 keV. The splitting has the sign of eQVzz, for the excited level's tabulated quadrupole moment Q of −132 mb (Stone, IAEA, INDC(NDS)-0833, 2021).", "The isomer shift is against CaSnO₃ or SnO₂, from the density at the nucleus by a straight line that is fitted to the measured shifts of 27 sites. How well it ranks similar crystals hasn't been tested.", "Spin–orbit coupling is left out, which can move the gradients at and beside Sn. In our tests it moved some heavy elements' by next to nothing, and Bi's in Bi₂Se₃ by over half.", "The remaining notes are on the crystal's structure and ground state.", "In a crystal of molecules, the gap in r²SCAN+rVV10 was typically 35 to 45% narrower than by G₀W₀ in our tests."], "values": {"sites": {"Sn": {"isomer_shift_mm_per_s": -0.26, "quadrupole_splitting_mm_per_s": 0.26, "Vzz_1e21_V_per_m2": -3.12, "asymmetry": 0.05, "Vzz_axis": "towards a neighbouring F"}}}, "structure": {"cell": {"a": 14.561, "b": 7.235, "c": 7.757, "beta": 119.1}, "sites": [["N", "4i", 0.2357, 0, 0.7201], ["H", "4i", 0.2094, 0, 0.9643], ["H", "4i", 0.3024, 0, 0.7011], ["H", "8j", 0.0398, 0.3923, 0.2421], ["H", "8j", 0.1072, 0.1751, 0.6526], ["H", "8j", 0.1471, 0.1611, 0.4683], ["H", "8j", 0.1762, 0.377, 0.0013], ["H", "8j", 0.2243, 0.2897, 0.6892], ["Sn", "2a", 0, 0, 0], ["C", "4i", 0.2758, 0, 0.9364], ["C", "8j", 0.1739, 0.1696, 0.6255], ["O", "4i", 0.416, 0, 0.6957], ["F", "4i", 0.1483, 0, 0.2049], ["F", "8j", 0.0309, 0.1929, 0.8543]], "relaxed_in": "r²SCAN+rVV10", "starting_structure": "a calculated one from the Materials Project"}, "ground_state": {"method": "r²SCAN+rVV10", "program": "dft", "energy_above_hull_meV_per_atom": 72, "magnetic_order": "none"}, "notes_on_the_results": {"notes": ["By Löwdin's projections, Sn's valence shell holds 0.72 s and 1.22 p electrons, of which the p orbital along the axis of Vzz holds 0.41 electrons, and the two across it 0.41 each on average. These counts move charge from anions to cations, so they compare only between sites with like neighbours, and to about 0.03 electron. In our tests an imbalance of under 0.2 electron followed the gradient poorly. In a few test crystals an s electron was worth about +3.6 mm/s of shift, and a p electron −0.4."]}, "run_times": {"this_property": ["r²SCAN+rVV10 single point with electric field gradients (41 atoms, 120 k-points): 12 s on 16 vCPUs (AMD EPYC).", "r²SCAN+rVV10 single point (41 atoms, 120 k-points): 17 s on 16 vCPUs (AMD EPYC).", "Together these used 7.7 vCPU-minutes."]}}